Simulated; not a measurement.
{"formula": "Sr2Si", "space_group": "Pnma", "property": "self-trapping of a carrier as a small polaron", "of": {"carrier": "electron"}, "method": {"name": "r²SCAN supercell at one k-point, searched from several distortions in PBEsol, with the carrier's self-interaction avoided by taking its energy from an orbital of the distorted, neutral cell and its forces from a run with a twentieth of it", "program": "VASP 6.6.1, with our DFT code for the permittivities", "known_error": "In 34 cases in oxides and halides, of which only three were free holes, it agreed with measurement on whether a carrier traps itself."}, "notes": ["A starting distortion around a single atom was calculated for Sr, and for no other element."], "values": {"trapping_energy_eV": 0.0}, "structure": {"cell": {"a": 8.132, "b": 5.142, "c": 9.58}, "sites": [["Sr", "4c", 0.0187, 0.25, 0.1739], ["Sr", "4c", 0.1506, 0.25, 0.5785], ["Si", "4c", 0.2532, 0.25, 0.8985]], "relaxed_in": "r²SCAN", "starting_structure": "a measured one from the Crystallography Open Database"}, "ground_state": {"method": "r²SCAN", "program": "our DFT code", "energy_above_hull_meV_per_atom": 0, "magnetic_order": "none"}, "notes_on_the_results": {"notes": ["The supercell has 48 atoms, and its images lie 12.6 Å apart. In that cell, at one mean-value k-point, away from Γ, VASP relaxed three starting distortions with PBEsol, in which none bound the electron, and then the likeliest of them with r²SCAN. In r²SCAN, at that k-point, the undistorted cell's lowest empty orbital is 84% on Sr and 16% on Si, counting only what lies within spheres about the atoms, which would miss much of it if it is s-like.", "No self-trapped electron was found. From the likeliest starting structure it spread too far to count as localised in both functionals, even when the forces that it exerts on the atoms were artificially increased. So the trapping energy is given as 0. A large polaron, wider than the cell, isn't ruled out.", "The remaining notes are on the crystal's structure and ground state.", "At its size, the gap in r²SCAN is typically 20 to 40% too narrow, by our tests, and can be under half the real one."]}, "run_times": {"this_property": ["Our DFT code, r²SCAN single point (12 atoms, 24 k-points): 4 s on 4 vCPUs (Intel Xeon 6975P-C).", "Our DFT code, r²SCAN DFPT Γ-point phonons, permittivity and Born charges with their ground state (12 atoms, 108 k-points, further k-points of its own for the field's response): 5.6 min on 4 vCPUs (Intel Xeon 6975P-C)."]}}